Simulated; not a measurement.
{"formula": "CrP3O9", "space_group": "P2_1/c", "property": "effective masses", "method": {"name": "r²SCAN+U without spin–orbit coupling or phonons, as the bare bands' conductivity masses, averaged over each edge's carriers at 300 K", "program": "The DFT code and BoltzTraP2 26.3.1"}, "notes": ["A carrier's mass is the harmonic mean over directions.", "The distance to the next band is the least at one k-point, among the states within 0.1 eV of the edge.", "The moments are held in their order, which a real crystal may have lost at 300 K. Another order, even of nearly the same energy, can halve or double a heavy mass.", "Values are capped at 50 mₑ. A heavier mass is only rough, and the interpolation's noise can make it far too light.", "These masses can depend strongly on the U, and with the same U two codes differed by a quarter in one of our tests. Real carriers in such a crystal may hop as small polarons, which are left out.", "Coordinates of k are in the reciprocal axes of the conventional cell.", "The remaining notes are on the crystal's structure and ground state.", "In our tests on oxides, the gap in r²SCAN with a U missed measured ones by 0.5 eV on average, and was about as often too wide as too narrow.", "r²SCAN+U can choose the wrong magnetic order, or give one to a crystal that really has none."], "caution": "Some of these results are doubtful; see the notes after them.", "values": {"electron_mass_mₑ": 4.2, "electron_masses_by_direction_mₑ": {"along a": 1.4, "normal to the ab plane": "over 50", "along b": "over 50"}, "electron_density_of_states_mass_mₑ": 7.3, "effective_density_of_conduction_states_at_300_K_per_cm3": 5e+20, "conduction_bottom_at": "zone-boundary point k = (0, 0.5, 0)", "distance_to_the_next_conduction_band_of_its_spin_eV": 0.01, "hole_mass_mₑ": 13, "hole_masses_by_direction_mₑ": {"along a": 4.3, "normal to the ab plane": "over 50", "along b": "over 50"}, "hole_density_of_states_mass_mₑ": 10, "effective_density_of_valence_states_at_300_K_per_cm3": 8.3e+20, "valence_top_at": "zone-boundary point k = (0, 0, 0.5)", "distance_to_the_next_valence_band_of_its_spin_eV": 0.02}, "structure": {"cell": {"a": 6.249, "b": 15.288, "c": 8.342, "beta": 105.94}, "sites": [["Cr", "4e", 0.1181, 0.1371, 0.376], ["P", "4e", 0.1498, 0.0444, 0.7208], ["P", "4e", 0.2067, 0.1609, 0.0161], ["P", "4e", 0.4126, 0.6127, 0.208], ["O", "4e", 0.0531, 0.0111, 0.3397], ["O", "4e", 0.0666, 0.1533, 0.1339], ["O", "4e", 0.1621, 0.0744, 0.9051], ["O", "4e", 0.1729, 0.1221, 0.6193], ["O", "4e", 0.183, 0.2377, 0.9047], ["O", "4e", 0.1976, 0.6595, 0.1442], ["O", "4e", 0.3698, 0.5138, 0.2536], ["O", "4e", 0.4339, 0.1124, 0.4002], ["O", "4e", 0.4648, 0.1518, 0.113]], "relaxed_in": "r²SCAN+U (U = 1 eV on Cr)", "starting_structure": "a measured one from the Crystallography Open Database"}, "ground_state": {"method": "r²SCAN+U", "program": "dft", "energy_above_hull_meV_per_atom": 0, "magnetic_order": "antiferromagnetic", "kind_of_order_is_decided_in_this_method": false}, "notes_on_the_results": {"notes": ["Electrons, whose edge lies at the zone-boundary point k = (0, 0.5, 0): 1.45 mₑ along a, 60 normal to the ab plane and 7900 along b, with a harmonic mean of 4.25. Their density-of-states mass, with all bands and valleys, is 7.34 mₑ. At the edge's own wavevector, the next band of its spin lies 0.03 eV higher. Among the states within 0.1 eV of the edge, that vertical distance falls to about 0.01 eV.", "The valence band comes within 0.02 eV of its top at the zone-boundary point k = (0, 0.5, 0) too.", "Holes, whose edge lies at the zone-boundary point k = (0, 0, 0.5): 4.26 mₑ along a, 790 normal to the ab plane and 15000 along b, with a harmonic mean of 12.7. Their band comes within 0.02 eV of that edge at the zone-boundary point k = (0, 0.5, 0), where the gap counts as direct. Their density-of-states mass, with all bands and valleys, is 10.3 mₑ. At the edge's own wavevector, the next band of its spin lies 0.07 eV lower. Among the states within 0.1 eV of the edge, that vertical distance falls to about 0.02 eV.", "The remaining notes are on the crystal's structure and ground state.", "The magnetic order is undecided, since the lowest states are too close to rank with confidence.", "The gap depends on the order: in r²SCAN+U and on the same k-points, another state, with a net moment of 3.0 μB per formula unit, has a gap that is 0.07 eV narrower."], "on_the_method": {"known_error": "We have no test on magnets or on bands as narrow as its electrons' and holes', whose masses depend strongly on the functional and the U, and whose real carriers often hop as small polarons."}}, "run_times": {"this_property": ["r²SCAN+U single point with band energies, 6 runs (52 atoms, 60 k-points, spin-polarised): from 1.7 min (bands at 46 k-points) to 5.7 min (bands at 229 k-points) on 16 vCPUs (AMD EPYC), summing to 23 min.", "BoltzTraP2, band interpolation and Boltzmann transport (52 atoms, 20 bands, 255 irreducible k-points): 4 s on 4 vCPUs (AMD EPYC).", "Together these used 6.0 vCPU-hours."]}}